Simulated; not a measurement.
{"material": "amorphous Al₀.₅Sn₀.₅O₁.₀₇N₀.₄₆ on GaN", "family": "amorphous insulators on GaN and silicon carbide", "design": {"channel": "GaN", "host": "Al", "guest": "Sn", "share": 0.5, "nitrogen": 0.3}, "what": "one periodic stack of amorphous Al₀.₅Sn₀.₅O₁.₀₇N₀.₄₆ and GaN(0001), with two interfaces", "formula": "Al25Ga120Sn25H18N145O59", "method": "Quenched from the melt with the learned potential PET-MAD, and partly relaxed in r²SCAN with the channel's inner planes held. The barriers use this stack's line-up, HSE06 edges for the channel, and dielectric-dependent PBE0 edges for the vibrating glass. The channel is two mirrored halves, whose backs are capped with hydrogen and face each other across a gap.", "check_against_measurements": {"summary": "Barriers for holes were compared with 18 photoemission values from three groups, mostly of simple oxides on GaN. A change of insulator within one group's values was 0.63 eV off, against 1.03 eV for predicting no change, but among the metal oxides alone it was hardly better than predicting no change. Barriers for electrons failed the same check (1.6 eV off, no better than no change), and oxynitrides, the interface's own dipole and the other properties are unchecked.", "properties": {"barrier for holes": {"bar": "missed, with an error in a change of 0.63 eV, where 0.5 was allowed and predicting no change gives 1.03", "least_change_taken_as_resolved": "0.65 eV"}}, "failed": {"barrier for electrons": "an error in a change of 1.63 eV, against a bar of 0.50 and 1.60 for predicting no change"}}, "caveats": ["By our own rule, a cell is partly crystallised if its cations' strongest Bragg peak is over half a perfect crystal's. Glassy ones have 0.15 to 0.4 of it, and some lie between.", "The hybrid's gaps of these glasses can miss those of real films by about 2 eV either way. Silica's is 9.9 eV against a measured 8.9 (Afanas'ev and Stesmans, 2000), and MgO's barriers on GaN are 2.3 eV for holes and 0.1 for electrons, against a measured 1.2 and 2.8 (Supardan and colleagues, 2019)."], "caution": "Some of these results are doubtful; see the notes after them.", "against_photoemission": "This very pair wasn't compared. In the check's Al₂O₃ on GaN, the insulator's conduction edge over the channel's valence edge is 0.13 eV above the median of 3 series of measurements (whose values span 0.8 eV), and the barrier for holes is within 0.1 eV of the median of 2 series of measurements (whose values span 0.8 eV). In the check's Al₀.₆₄Ti₀.₃₆O₁.₆₈ on GaN, the insulator's conduction edge over the channel's valence edge is 1.55 eV above one group's measured value, and the barrier for holes is 0.66 eV above one group's measured value. Nitrogen moves the valence edge, and this design may miss by another amount.", "quench_ps": 13.8, "partly_crystallised": false, "strongest_bragg_peak_of_the_cations": 0.316, "barriers_ev": {"electrons": -0.387, "holes": -0.115}, "r2scan_gap_at_one_k_point_ev": 1.335, "largest_force_left_ev_angstrom": 0.052, "structure_from_learned_potential": {"lattice_angstrom": [[9.567, 5.524, 0.0], [-9.567, 5.524, 0.0], [0.0, 0.0, 46.134]], "sites_fractional": [["Ga", 0.0016, 0.4987, 0.6115], ["Ga", 0.1727, 0.8318, 0.6089], ["Ga", 0.0031, 0.9954, 0.6106], ["Ga", 0.1698, 0.332, 0.6063], ["Ga", 0.3393, 0.6647, 0.6082], ["Ga", 0.3366, 0.1638, 0.6071], ["Ga", 0.5029, 0.4968, 0.6056], ["Ga", 0.6688, 0.8316, 0.6056], ["Ga", 0.5062, 0.0019, 0.6063], ["Ga", 0.6709, 0.3328, 0.6105], ["Ga", 0.838, 0.6656, 0.6118], ["Ga", 0.8407, 0.1693, 0.6084], ["N", 0.1706, 0.6642, 0.5956], ["N", 0.336, 0.9976, 0.5936], ["N", 0.1673, 0.1619, 0.5946], ["N", 0.3366, 0.4979, 0.5931], ["N", 0.5028, 0.8329, 0.5933], ["N", 0.5036, 0.3296, 0.5939], ["N", 0.672, 0.6652, 0.5942], ["N", 0.839, 0.999, 0.5943], ["N", 0.6733, 0.1692, 0.5941], ["N", 0.836, 0.5005, 0.5956], ["N", 0.0036, 0.8304, 0.5955], ["N", 0.0048, 0.3361, 0.594], ["Ga", 0.1665, 0.6657, 0.5529], ["Ga", 0.3331, 0.9991, 0.5517], ["Ga", 0.166, 0.1653, 0.5521], ["Ga", 0.3335, 0.4999, 0.5513], ["Ga", 0.4999, 0.8331, 0.5514], ["Ga", 0.5011, 0.3323, 0.5518], ["Ga", 0.6685, 0.6665, 0.5519], ["Ga", 0.8351, 0.0008, 0.5522], ["Ga", 0.6681, 0.1679, 0.5521], ["Ga", 0.8338, 0.5003, 0.5533], ["Ga", 0.9999, 0.8326, 0.5529], ["Ga", 0.0002, 0.3343, 0.5521], ["N", 0.0, 0.5, 0.538], ["N", 0.1667, 0.8333, 0.538], ["N", 0.0, 0.0, 0.538], ["N", 0.1667, 0.3333, 0.538], ["N", 0.3333, 0.6667, 0.538], ["N", 0.3333, 0.1667, 0.538], ["N", 0.5, 0.5, 0.538], ["N", 0.6667, 0.8333, 0.538], ["N", 0.5, 0.0, 0.538], ["N", 0.6667, 0.3333, 0.538], ["N", 0.8333, 0.6667, 0.538], ["N", 0.8333, 0.1667, 0.538], ["Ga", 0.0, 0.5, 0.4956], ["Ga", 0.1667, 0.8333, 0.4956], ["Ga", 0.0, 0.0, 0.4956], ["Ga", 0.1667, 0.3333, 0.4956], ["Ga", 0.3333, 0.6667, 0.4956], ["Ga", 0.3333, 0.1667, 0.4956], ["Ga", 0.5, 0.5, 0.4956], ["Ga", 0.6667, 0.8333, 0.4956], ["Ga", 0.5, 0.0, 0.4956], ["Ga", 0.6667, 0.3333, 0.4956], ["Ga", 0.8333, 0.6667, 0.4956], ["Ga", 0.8333, 0.1667, 0.4956], ["N", 0.1667, 0.6667, 0.4817], ["N", 0.3333, 1.0, 0.4817], ["N", 0.1667, 0.1667, 0.4817], ["N", 0.3333, 0.5, 0.4817], ["N", 0.5, 0.8333, 0.4817], ["N", 0.5, 0.3333, 0.4817], ["N", 0.6667, 0.6667, 0.4817], ["N", 0.8333, 1.0, 0.4817], ["N", 0.6667, 0.1667, 0.4817], ["N", 0.8333, 0.5, 0.4817], ["N", 0.0, 0.8333, 0.4817], ["N", 1.0, 0.3333, 0.4817], ["Ga", 0.1667, 0.6667, 0.4393], ["Ga", 0.3333, 1.0, 0.4393], ["Ga", 0.1667, 0.1667, 0.4393], ["Ga", 0.3333, 0.5, 0.4393], ["Ga", 0.5, 0.8333, 0.4393], ["Ga", 0.5, 0.3333, 0.4393], ["Ga", 0.6667, 0.6667, 0.4393], ["Ga", 0.8333, 1.0, 0.4393], ["Ga", 0.6667, 0.1667, 0.4393], ["Ga", 0.8333, 0.5, 0.4393], ["Ga", 0.0, 0.8333, 0.4393], ["Ga", 1.0, 0.3333, 0.4393], ["N", 0.0, 0.5, 0.4254], ["N", 0.1667, 0.8333, 0.4254], ["N", 0.0, 0.0, 0.4254], ["N", 0.1667, 0.3333, 0.4254], ["N", 0.3333, 0.6667, 0.4254], ["N", 0.3333, 0.1667, 0.4254], ["N", 0.5, 0.5, 0.4254], ["N", 0.6667, 0.8333, 0.4254], ["N", 0.5, 0.0, 0.4254], ["N", 0.6667, 0.3333, 0.4254], ["N", 0.8333, 0.6667, 0.4254], ["N", 0.8333, 0.1667, 0.4254], ["Ga", 0.0, 0.5, 0.383], ["Ga", 0.1667, 0.8333, 0.383], ["Ga", 0.0, 0.0, 0.383], ["Ga", 0.1667, 0.3333, 0.383], ["Ga", 0.3333, 0.6667, 0.383], ["Ga", 0.3333, 0.1667, 0.383], ["Ga", 0.5, 0.5, 0.383], ["Ga", 0.6667, 0.8333, 0.383], ["Ga", 0.5, 0.0, 0.383], ["Ga", 0.6667, 0.3333, 0.383], ["Ga", 0.8333, 0.6667, 0.383], ["Ga", 0.8333, 0.1667, 0.383], ["N", 0.1667, 0.6667, 0.3691], ["N", 0.3333, 1.0, 0.3691], ["N", 0.1667, 0.1667, 0.3691], ["N", 0.3333, 0.5, 0.3691], ["N", 0.5, 0.8333, 0.3691], ["N", 0.5, 0.3333, 0.3691], ["N", 0.6667, 0.6667, 0.3691], ["N", 0.8333, 1.0, 0.3691], ["N", 0.6667, 0.1667, 0.3691], ["N", 0.8333, 0.5, 0.3691], ["N", 0.0, 0.8333, 0.3691], ["N", 1.0, 0.3333, 0.3691], ["H", 0.3333, 1.0, 0.347], ["H", 0.1667, 0.1667, 0.347], ["H", 0.3333, 0.5, 0.347], ["H", 0.5, 0.8333, 0.347], ["H", 0.6667, 0.6667, 0.347], ["H", 0.6667, 0.1667, 0.347], ["H", 0.8333, 0.5, 0.347], ["H", 0.0, 0.8333, 0.347], ["H", 1.0, 0.3333, 0.347], ["Ga", 0.9959, 0.5008, 0.9993], ["Ga", 0.1603, 0.8359, 0.9978], ["Ga", 0.9922, 0.9977, 0.0006], ["Ga", 0.1747, 0.3313, 0.9978], ["Ga", 0.3203, 0.6602, 0.9988], ["Ga", 0.3266, 0.163, 0.9993], ["Ga", 0.4991, 0.5091, 0.002], ["Ga", 0.6626, 0.8336, 0.9996], ["Ga", 0.4979, 0.9962, 0.0009], ["Ga", 0.6583, 0.3276, 0.9988], ["Ga", 0.8285, 0.6688, 0.0028], ["Ga", 0.8325, 0.1696, 0.0007], ["N", 0.1596, 0.6682, 0.0132], ["N", 0.3317, 0.0001, 0.0133], ["N", 0.165, 0.1652, 0.0142], ["N", 0.3289, 0.5006, 0.0148], ["N", 0.4902, 0.8255, 0.0133], ["N", 0.4944, 0.3345, 0.0121], ["N", 0.6653, 0.6713, 0.016], ["N", 0.8278, 0.0021, 0.0147], ["N", 0.6631, 0.1664, 0.0146], ["N", 0.8263, 0.4951, 0.0132], ["N", 0.9955, 0.8336, 0.0153], ["N", 0.0058, 0.3365, 0.0117], ["Ga", 0.1662, 0.6676, 0.0555], ["Ga", 0.3327, 0.9997, 0.0557], ["Ga", 0.1667, 0.1669, 0.056], ["Ga", 0.3322, 0.5002, 0.0563], ["Ga", 0.4986, 0.8315, 0.0557], ["Ga", 0.4992, 0.3332, 0.0555], ["Ga", 0.6669, 0.668, 0.0572], ["Ga", 0.8327, 0.0, 0.0563], ["Ga", 0.6663, 0.1667, 0.0564], ["Ga", 0.8324, 0.4988, 0.0559], ["Ga", 0.0003, 0.834, 0.0566], ["Ga", 0.0019, 0.3341, 0.0552], ["N", 0.0, 0.5, 0.0702], ["N", 0.1667, 0.8333, 0.0702], ["N", 0.0, 0.0, 0.0702], ["N", 0.1667, 0.3333, 0.0702], ["N", 0.3333, 0.6667, 0.0702], ["N", 0.3333, 0.1667, 0.0702], ["N", 0.5, 0.5, 0.0702], ["N", 0.6667, 0.8333, 0.0702], ["N", 0.5, 0.0, 0.0702], ["N", 0.6667, 0.3333, 0.0702], ["N", 0.8333, 0.6667, 0.0702], ["N", 0.8333, 0.1667, 0.0702], ["Ga", 0.0, 0.5, 0.1126], ["Ga", 0.1667, 0.8333, 0.1126], ["Ga", 0.0, 0.0, 0.1126], ["Ga", 0.1667, 0.3333, 0.1126], ["Ga", 0.3333, 0.6667, 0.1126], ["Ga", 0.3333, 0.1667, 0.1126], ["Ga", 0.5, 0.5, 0.1126], ["Ga", 0.6667, 0.8333, 0.1126], ["Ga", 0.5, 0.0, 0.1126], ["Ga", 0.6667, 0.3333, 0.1126], ["Ga", 0.8333, 0.6667, 0.1126], ["Ga", 0.8333, 0.1667, 0.1126], ["N", 0.1667, 0.6667, 0.1265], ["N", 0.3333, 1.0, 0.1265], ["N", 0.1667, 0.1667, 0.1265], ["N", 0.3333, 0.5, 0.1265], ["N", 0.5, 0.8333, 0.1265], ["N", 0.5, 0.3333, 0.1265], ["N", 0.6667, 0.6667, 0.1265], ["N", 0.8333, 1.0, 0.1265], ["N", 0.6667, 0.1667, 0.1265], ["N", 0.8333, 0.5, 0.1265], ["N", 0.0, 0.8333, 0.1265], ["N", 1.0, 0.3333, 0.1265], ["Ga", 0.1667, 0.6667, 0.1689], ["Ga", 0.3333, 1.0, 0.1689], ["Ga", 0.1667, 0.1667, 0.1689], ["Ga", 0.3333, 0.5, 0.1689], ["Ga", 0.5, 0.8333, 0.1689], ["Ga", 0.5, 0.3333, 0.1689], ["Ga", 0.6667, 0.6667, 0.1689], ["Ga", 0.8333, 1.0, 0.1689], ["Ga", 0.6667, 0.1667, 0.1689], ["Ga", 0.8333, 0.5, 0.1689], ["Ga", 0.0, 0.8333, 0.1689], ["Ga", 1.0, 0.3333, 0.1689], ["N", 0.0, 0.5, 0.1828], ["N", 0.1667, 0.8333, 0.1828], ["N", 0.0, 0.0, 0.1828], ["N", 0.1667, 0.3333, 0.1828], ["N", 0.3333, 0.6667, 0.1828], ["N", 0.3333, 0.1667, 0.1828], ["N", 0.5, 0.5, 0.1828], ["N", 0.6667, 0.8333, 0.1828], ["N", 0.5, 0.0, 0.1828], ["N", 0.6667, 0.3333, 0.1828], ["N", 0.8333, 0.6667, 0.1828], ["N", 0.8333, 0.1667, 0.1828], ["Ga", 0.0, 0.5, 0.2252], ["Ga", 0.1667, 0.8333, 0.2252], ["Ga", 0.0, 0.0, 0.2252], ["Ga", 0.1667, 0.3333, 0.2252], ["Ga", 0.3333, 0.6667, 0.2252], ["Ga", 0.3333, 0.1667, 0.2252], ["Ga", 0.5, 0.5, 0.2252], ["Ga", 0.6667, 0.8333, 0.2252], ["Ga", 0.5, 0.0, 0.2252], ["Ga", 0.6667, 0.3333, 0.2252], ["Ga", 0.8333, 0.6667, 0.2252], ["Ga", 0.8333, 0.1667, 0.2252], ["N", 0.1667, 0.6667, 0.2391], ["N", 0.3333, 1.0, 0.2391], ["N", 0.1667, 0.1667, 0.2391], ["N", 0.3333, 0.5, 0.2391], ["N", 0.5, 0.8333, 0.2391], ["N", 0.5, 0.3333, 0.2391], ["N", 0.6667, 0.6667, 0.2391], ["N", 0.8333, 1.0, 0.2391], ["N", 0.6667, 0.1667, 0.2391], ["N", 0.8333, 0.5, 0.2391], ["N", 0.0, 0.8333, 0.2391], ["N", 1.0, 0.3333, 0.2391], ["H", 0.3333, 1.0, 0.2612], ["H", 0.1667, 0.1667, 0.2612], ["H", 0.3333, 0.5, 0.2612], ["H", 0.5, 0.8333, 0.2612], ["H", 0.6667, 0.6667, 0.2612], ["H", 0.6667, 0.1667, 0.2612], ["H", 0.8333, 0.5, 0.2612], ["H", 0.0, 0.8333, 0.2612], ["H", 1.0, 0.3333, 0.2612], ["N", 0.0514, 0.2138, 0.7018], ["O", 0.097, 0.9225, 0.7494], ["N", 0.7029, 0.99, 0.694], ["O", 0.6551, 0.9125, 0.8009], ["Al", 0.011, 0.2065, 0.9056], ["Al", 0.5379, 0.935, 0.7782], ["Al", 0.3594, 0.5199, 0.9434], ["N", 0.9067, 0.9566, 0.8454], ["Sn", 0.5978, 0.0917, 0.8691], ["Sn", 0.2373, 0.3824, 0.7244], ["Al", 0.3117, 0.228, 0.7784], ["O", 0.1545, 0.8131, 0.8014], ["Al", 0.657, 0.6275, 0.6669], ["Sn", 0.844, 0.4993, 0.6777], ["Al", 0.8765, 0.5026, 0.7876], ["N", 0.0389, 0.875, 0.9082], ["O", 0.1081, 0.6529, 0.9118], ["Sn", 0.1797, 0.654, 0.8238], ["N", 0.2609, 0.8202, 0.8525], ["O", 0.3849, 0.6587, 0.6463], ["Al", 0.5205, 0.7696, 0.8312], ["O", 0.5084, 0.4915, 0.6461], ["N", 0.3395, 0.3319, 0.6913], ["Al", 0.0901, 0.9177, 0.7871], ["Al", 0.7471, 0.238, 0.7434], ["Sn", 0.4751, 0.1155, 0.9345], ["Sn", 0.6487, 0.5809, 0.9329], ["O", 0.9715, 0.6296, 0.7601], ["O", 0.2553, 0.3498, 0.9605], ["O", 0.9091, 0.8422, 0.7865], ["Sn", 0.1147, 0.1609, 0.8399], ["O", 0.6922, 0.7419, 0.9078], ["N", 0.7607, 0.2074, 0.8385], ["Al", 0.1302, 0.5264, 0.9308], ["O", 0.9782, 0.5087, 0.9579], ["N", 0.185, 0.5257, 0.7513], ["Sn", 0.8093, 0.3478, 0.9312], ["N", 0.4745, 0.1614, 0.8495], ["O", 0.4245, 0.5151, 0.7451], ["N", 0.6633, 0.1509, 0.9118], ["Sn", 0.169, 0.153, 0.6731], ["Al", 0.3601, 0.5054, 0.6682], ["O", 0.6053, 0.9189, 0.8559], ["O", 0.8044, 0.5585, 0.8144], ["Sn", 0.9729, 0.6895, 0.9375], ["Al", 0.3512, 0.9684, 0.6697], ["O", 0.143, 0.5028, 0.8553], ["Al", 0.9532, 0.3699, 0.8485], ["O", 0.6473, 0.4975, 0.6962], ["O", 0.5153, 0.9963, 0.9609], ["O", 0.5182, 0.5844, 0.9649], ["O", 0.409, 0.8491, 0.6889], ["O", 0.632, 0.304, 0.9581], ["Al", 0.4437, 0.2863, 0.8717], ["O", 0.4813, 0.1201, 0.6927], ["O", 0.1792, 0.2636, 0.7622], ["O", 0.0, 0.0271, 0.9625], ["O", 0.6752, 0.8335, 0.6467], ["O", 0.3511, 0.1582, 0.7491], ["Sn", 0.1283, 0.6606, 0.7315], ["Sn", 0.072, 0.3545, 0.7811], ["Al", 0.2573, 0.0049, 0.7305], ["N", 0.8502, 0.1606, 0.6492], ["Sn", 0.8147, 0.7384, 0.8216], ["O", 0.1455, 0.1689, 0.9155], ["O", 0.3344, 0.153, 0.6478], ["O", 0.1841, 0.8503, 0.6494], ["O", 0.8092, 0.667, 0.9631], ["N", 0.7878, 0.5219, 0.9147], ["O", 0.3114, 0.4748, 0.7985], ["N", 0.3027, 0.3271, 0.8579], ["O", 0.4737, 0.7876, 0.7531], ["Al", 0.3707, 0.6135, 0.77], ["O", 0.5929, 0.4466, 0.8618], ["O", 0.8191, 0.1932, 0.9612], ["Sn", 0.7968, 0.0503, 0.8278], ["O", 0.4462, 0.4478, 0.9205], ["N", 0.0075, 0.4676, 0.8079], ["N", 0.4741, 0.0348, 0.7971], ["O", 0.8734, 0.4414, 0.8691], ["N", 0.5332, 0.6541, 0.6902], ["Al", 0.0301, 0.8274, 0.6702], ["Sn", 0.6804, 0.1563, 0.6738], ["Sn", 0.8717, 0.0666, 0.7227], ["O", 0.4136, 0.218, 0.907], ["Sn", 0.4977, 0.3051, 0.6758], ["N", 0.8133, 0.3169, 0.7045], ["O", 0.7083, 0.6509, 0.7473], ["O", 0.6738, 0.8574, 0.9605], ["Sn", 0.0191, 0.3434, 0.6721], ["N", 0.9957, 0.493, 0.6522], ["O", 0.889, 0.2026, 0.7549], ["Al", 0.3137, 0.2716, 0.9311], ["O", 0.2004, 0.9889, 0.6931], ["N", 0.7378, 0.3364, 0.774], ["O", 0.2177, 0.4974, 0.6916], ["Sn", 0.7063, 0.0162, 0.9383], ["O", 0.1852, 0.338, 0.6467], ["N", 0.9941, 0.6913, 0.7028], ["Al", 0.1121, 0.9975, 0.9418], ["N", 0.9947, 0.9821, 0.6537], ["Al", 0.5742, 0.5843, 0.7226], ["Sn", 0.604, 0.2389, 0.8069], ["Sn", 0.1985, 0.8376, 0.8918], ["O", 0.4687, 0.3332, 0.8004], ["O", 0.5036, 0.0019, 0.6461], ["O", 0.2617, 0.5103, 0.9102], ["Sn", 0.455, 0.4736, 0.8272], ["O", 0.2678, 0.6005, 0.9598], ["O", 0.379, 0.7316, 0.805], ["O", 0.2967, 0.8655, 0.7353], ["O", 0.6107, 0.674, 0.8184], ["O", 0.8556, 0.0374, 0.9086], ["Al", 0.8224, 0.9862, 0.6625], ["N", 0.8398, 0.6738, 0.6542], ["O", 0.8902, 0.9013, 0.7134], ["Sn", 0.8678, 0.8698, 0.8879], ["O", 0.998, 0.1946, 0.8105], ["N", 0.1366, 0.8516, 0.9585], ["O", 0.847, 0.701, 0.8631], ["Al", 0.2764, 0.4867, 0.8726], ["O", 0.6058, 0.051, 0.7451], ["O", 0.0131, 0.2396, 0.8675], ["N", 0.6677, 0.3261, 0.6523], ["O", 0.3929, 0.9602, 0.9045], ["O", 0.426, 0.6153, 0.8545], ["O", 0.314, 0.1392, 0.9567], ["Al", 0.7752, 0.5205, 0.8722], ["Sn", 0.9038, 0.7566, 0.7383], ["Al", 0.5172, 0.7922, 0.6708], ["O", 0.9941, 0.3494, 0.92], ["Sn", 0.3181, 0.9866, 0.8245], ["Al", 0.476, 0.9011, 0.7243], ["N", 0.2016, 0.0838, 0.8083]]}, "structure_after_r2scan": {"lattice_angstrom": [[9.567, 5.524, 0.0], [-9.567, 5.524, 0.0], [0.0, 0.0, 46.134]], "sites_fractional": [["Ga", 0.0015, 0.4997, 0.6114], ["Ga", 0.1729, 0.833, 0.6089], ["Ga", 0.0034, 0.9963, 0.6101], ["Ga", 0.1699, 0.3336, 0.6063], ["Ga", 0.3405, 0.6663, 0.6087], ["Ga", 0.3364, 0.165, 0.6068], ["Ga", 0.5028, 0.4976, 0.6058], ["Ga", 0.6683, 0.8315, 0.6053], ["Ga", 0.5058, 0.0024, 0.6061], ["Ga", 0.6704, 0.3336, 0.6102], ["Ga", 0.8379, 0.6668, 0.6115], ["Ga", 0.8408, 0.1712, 0.6077], ["N", 0.1715, 0.6656, 0.5959], ["N", 0.3361, 0.9989, 0.5937], ["N", 0.1676, 0.1636, 0.5946], ["N", 0.337, 0.4994, 0.5934], ["N", 0.503, 0.8338, 0.5934], ["N", 0.5035, 0.3308, 0.594], ["N", 0.6718, 0.6655, 0.5942], ["N", 0.8387, 0.9998, 0.5943], ["N", 0.6727, 0.17, 0.594], ["N", 0.836, 0.5013, 0.5956], ["N", 0.0041, 0.8313, 0.5955], ["N", 0.0056, 0.3378, 0.5939], ["Ga", 0.1667, 0.6659, 0.553], ["Ga", 0.333, 0.9993, 0.5517], ["Ga", 0.1661, 0.1657, 0.552], ["Ga", 0.3336, 0.5003, 0.5515], ["Ga", 0.4998, 0.8331, 0.5514], ["Ga", 0.5011, 0.3327, 0.5518], ["Ga", 0.6685, 0.6664, 0.5519], ["Ga", 0.8349, 0.0007, 0.552], ["Ga", 0.6679, 0.168, 0.552], ["Ga", 0.8339, 0.5005, 0.5531], ["Ga", 0.0, 0.8327, 0.5528], ["Ga", 0.0005, 0.3348, 0.552], ["N", 0.0, 0.5, 0.538], ["N", 0.1667, 0.8333, 0.538], ["N", 0.0, 0.0, 0.538], ["N", 0.1667, 0.3333, 0.538], ["N", 0.3333, 0.6667, 0.538], ["N", 0.3333, 0.1667, 0.538], ["N", 0.5, 0.5, 0.538], ["N", 0.6667, 0.8333, 0.538], ["N", 0.5, 0.0, 0.538], ["N", 0.6667, 0.3333, 0.538], ["N", 0.8333, 0.6667, 0.538], ["N", 0.8333, 0.1667, 0.538], ["Ga", 0.0, 0.5, 0.4956], ["Ga", 0.1667, 0.8333, 0.4956], ["Ga", 0.0, 0.0, 0.4956], ["Ga", 0.1667, 0.3333, 0.4956], ["Ga", 0.3333, 0.6667, 0.4956], ["Ga", 0.3333, 0.1667, 0.4956], ["Ga", 0.5, 0.5, 0.4956], ["Ga", 0.6667, 0.8333, 0.4956], ["Ga", 0.5, 0.0, 0.4956], ["Ga", 0.6667, 0.3333, 0.4956], ["Ga", 0.8333, 0.6667, 0.4956], ["Ga", 0.8333, 0.1667, 0.4956], ["N", 0.1667, 0.6667, 0.4817], ["N", 0.3333, 1.0, 0.4817], ["N", 0.1667, 0.1667, 0.4817], ["N", 0.3333, 0.5, 0.4817], ["N", 0.5, 0.8333, 0.4817], ["N", 0.5, 0.3333, 0.4817], ["N", 0.6667, 0.6667, 0.4817], ["N", 0.8333, 1.0, 0.4817], ["N", 0.6667, 0.1667, 0.4817], ["N", 0.8333, 0.5, 0.4817], ["N", 0.0, 0.8333, 0.4817], ["N", 1.0, 0.3333, 0.4817], ["Ga", 0.1667, 0.6667, 0.4393], ["Ga", 0.3333, 1.0, 0.4393], ["Ga", 0.1667, 0.1667, 0.4393], ["Ga", 0.3333, 0.5, 0.4393], ["Ga", 0.5, 0.8333, 0.4393], ["Ga", 0.5, 0.3333, 0.4393], ["Ga", 0.6667, 0.6667, 0.4393], ["Ga", 0.8333, 1.0, 0.4393], ["Ga", 0.6667, 0.1667, 0.4393], ["Ga", 0.8333, 0.5, 0.4393], ["Ga", 0.0, 0.8333, 0.4393], ["Ga", 1.0, 0.3333, 0.4393], ["N", 0.0, 0.5, 0.4254], ["N", 0.1667, 0.8333, 0.4254], ["N", 0.0, 0.0, 0.4254], ["N", 0.1667, 0.3333, 0.4254], ["N", 0.3333, 0.6667, 0.4254], ["N", 0.3333, 0.1667, 0.4254], ["N", 0.5, 0.5, 0.4254], ["N", 0.6667, 0.8333, 0.4254], ["N", 0.5, 0.0, 0.4254], ["N", 0.6667, 0.3333, 0.4254], ["N", 0.8333, 0.6667, 0.4254], ["N", 0.8333, 0.1667, 0.4254], ["Ga", 0.0, 0.5, 0.383], ["Ga", 0.1667, 0.8333, 0.383], ["Ga", 0.0, 0.0, 0.383], ["Ga", 0.1667, 0.3333, 0.383], ["Ga", 0.3333, 0.6667, 0.383], ["Ga", 0.3333, 0.1667, 0.383], ["Ga", 0.5, 0.5, 0.383], ["Ga", 0.6667, 0.8333, 0.383], ["Ga", 0.5, 0.0, 0.383], ["Ga", 0.6667, 0.3333, 0.383], ["Ga", 0.8333, 0.6667, 0.383], ["Ga", 0.8333, 0.1667, 0.383], ["N", 0.1667, 0.6667, 0.3691], ["N", 0.3333, 1.0, 0.3691], ["N", 0.1667, 0.1667, 0.3691], ["N", 0.3333, 0.5, 0.3691], ["N", 0.5, 0.8333, 0.3691], ["N", 0.5, 0.3333, 0.3691], ["N", 0.6667, 0.6667, 0.3691], ["N", 0.8333, 1.0, 0.3691], ["N", 0.6667, 0.1667, 0.3691], ["N", 0.8333, 0.5, 0.3691], ["N", 0.0, 0.8333, 0.3691], ["N", 1.0, 0.3333, 0.3691], ["H", 0.3333, 1.0, 0.347], ["H", 0.1667, 0.1667, 0.347], ["H", 0.3333, 0.5, 0.347], ["H", 0.5, 0.8333, 0.347], ["H", 0.6667, 0.6667, 0.347], ["H", 0.6667, 0.1667, 0.347], ["H", 0.8333, 0.5, 0.347], ["H", 0.0, 0.8333, 0.347], ["H", 1.0, 0.3333, 0.347], ["Ga", 0.9961, 0.5009, 0.9995], ["Ga", 0.1609, 0.8367, 0.9976], ["Ga", 0.992, 0.9983, 0.0005], ["Ga", 0.1749, 0.3321, 0.998], ["Ga", 0.3205, 0.6604, 0.9989], ["Ga", 0.3266, 0.1634, 0.9994], ["Ga", 0.4994, 0.5097, 0.0023], ["Ga", 0.6626, 0.834, 0.9995], ["Ga", 0.4982, 0.9966, 0.0009], ["Ga", 0.6584, 0.3279, 0.999], ["Ga", 0.8287, 0.6692, 0.003], ["Ga", 0.8327, 0.1707, 0.0008], ["N", 0.1598, 0.6687, 0.0131], ["N", 0.3321, 0.0007, 0.0131], ["N", 0.1647, 0.1654, 0.014], ["N", 0.3291, 0.5009, 0.0147], ["N", 0.4907, 0.8262, 0.0132], ["N", 0.4945, 0.3348, 0.0121], ["N", 0.6658, 0.6723, 0.0159], ["N", 0.8278, 0.0027, 0.0144], ["N", 0.6633, 0.167, 0.0145], ["N", 0.8265, 0.4956, 0.0131], ["N", 0.996, 0.8342, 0.0151], ["N", 0.0059, 0.3371, 0.0118], ["Ga", 0.1661, 0.6677, 0.0556], ["Ga", 0.3327, 0.9997, 0.0557], ["Ga", 0.1665, 0.1668, 0.0561], ["Ga", 0.3321, 0.5002, 0.0564], ["Ga", 0.4986, 0.8317, 0.0558], ["Ga", 0.4991, 0.3331, 0.0557], ["Ga", 0.667, 0.6683, 0.0573], ["Ga", 0.8326, 0.0001, 0.0562], ["Ga", 0.6663, 0.1667, 0.0564], ["Ga", 0.8324, 0.4989, 0.056], ["Ga", 0.0003, 0.8341, 0.0565], ["Ga", 0.0018, 0.3341, 0.0554], ["N", 0.0, 0.5, 0.0702], ["N", 0.1667, 0.8333, 0.0702], ["N", 0.0, 0.0, 0.0702], ["N", 0.1667, 0.3333, 0.0702], ["N", 0.3333, 0.6667, 0.0702], ["N", 0.3333, 0.1667, 0.0702], ["N", 0.5, 0.5, 0.0702], ["N", 0.6667, 0.8333, 0.0702], ["N", 0.5, 0.0, 0.0702], ["N", 0.6667, 0.3333, 0.0702], ["N", 0.8333, 0.6667, 0.0702], ["N", 0.8333, 0.1667, 0.0702], ["Ga", 0.0, 0.5, 0.1126], ["Ga", 0.1667, 0.8333, 0.1126], ["Ga", 0.0, 0.0, 0.1126], ["Ga", 0.1667, 0.3333, 0.1126], ["Ga", 0.3333, 0.6667, 0.1126], ["Ga", 0.3333, 0.1667, 0.1126], ["Ga", 0.5, 0.5, 0.1126], ["Ga", 0.6667, 0.8333, 0.1126], ["Ga", 0.5, 0.0, 0.1126], ["Ga", 0.6667, 0.3333, 0.1126], ["Ga", 0.8333, 0.6667, 0.1126], ["Ga", 0.8333, 0.1667, 0.1126], ["N", 0.1667, 0.6667, 0.1265], ["N", 0.3333, 1.0, 0.1265], ["N", 0.1667, 0.1667, 0.1265], ["N", 0.3333, 0.5, 0.1265], ["N", 0.5, 0.8333, 0.1265], ["N", 0.5, 0.3333, 0.1265], ["N", 0.6667, 0.6667, 0.1265], ["N", 0.8333, 1.0, 0.1265], ["N", 0.6667, 0.1667, 0.1265], ["N", 0.8333, 0.5, 0.1265], ["N", 0.0, 0.8333, 0.1265], ["N", 1.0, 0.3333, 0.1265], ["Ga", 0.1667, 0.6667, 0.1689], ["Ga", 0.3333, 1.0, 0.1689], ["Ga", 0.1667, 0.1667, 0.1689], ["Ga", 0.3333, 0.5, 0.1689], ["Ga", 0.5, 0.8333, 0.1689], ["Ga", 0.5, 0.3333, 0.1689], ["Ga", 0.6667, 0.6667, 0.1689], ["Ga", 0.8333, 1.0, 0.1689], ["Ga", 0.6667, 0.1667, 0.1689], ["Ga", 0.8333, 0.5, 0.1689], ["Ga", 0.0, 0.8333, 0.1689], ["Ga", 1.0, 0.3333, 0.1689], ["N", 0.0, 0.5, 0.1828], ["N", 0.1667, 0.8333, 0.1828], ["N", 0.0, 0.0, 0.1828], ["N", 0.1667, 0.3333, 0.1828], ["N", 0.3333, 0.6667, 0.1828], ["N", 0.3333, 0.1667, 0.1828], ["N", 0.5, 0.5, 0.1828], ["N", 0.6667, 0.8333, 0.1828], ["N", 0.5, 0.0, 0.1828], ["N", 0.6667, 0.3333, 0.1828], ["N", 0.8333, 0.6667, 0.1828], ["N", 0.8333, 0.1667, 0.1828], ["Ga", 0.0, 0.5, 0.2252], ["Ga", 0.1667, 0.8333, 0.2252], ["Ga", 0.0, 0.0, 0.2252], ["Ga", 0.1667, 0.3333, 0.2252], ["Ga", 0.3333, 0.6667, 0.2252], ["Ga", 0.3333, 0.1667, 0.2252], ["Ga", 0.5, 0.5, 0.2252], ["Ga", 0.6667, 0.8333, 0.2252], ["Ga", 0.5, 0.0, 0.2252], ["Ga", 0.6667, 0.3333, 0.2252], ["Ga", 0.8333, 0.6667, 0.2252], ["Ga", 0.8333, 0.1667, 0.2252], ["N", 0.1667, 0.6667, 0.2391], ["N", 0.3333, 1.0, 0.2391], ["N", 0.1667, 0.1667, 0.2391], ["N", 0.3333, 0.5, 0.2391], ["N", 0.5, 0.8333, 0.2391], ["N", 0.5, 0.3333, 0.2391], ["N", 0.6667, 0.6667, 0.2391], ["N", 0.8333, 1.0, 0.2391], ["N", 0.6667, 0.1667, 0.2391], ["N", 0.8333, 0.5, 0.2391], ["N", 0.0, 0.8333, 0.2391], ["N", 1.0, 0.3333, 0.2391], ["H", 0.3333, 1.0, 0.2612], ["H", 0.1667, 0.1667, 0.2612], ["H", 0.3333, 0.5, 0.2612], ["H", 0.5, 0.8333, 0.2612], ["H", 0.6667, 0.6667, 0.2612], ["H", 0.6667, 0.1667, 0.2612], ["H", 0.8333, 0.5, 0.2612], ["H", 0.0, 0.8333, 0.2612], ["H", 1.0, 0.3333, 0.2612], ["N", 0.0498, 0.2125, 0.7018], ["O", 0.0879, 0.918, 0.7503], ["N", 0.705, 0.989, 0.6921], ["O", 0.653, 0.9077, 0.8009], ["Al", 0.0081, 0.2038, 0.9056], ["Al", 0.5373, 0.9323, 0.7785], ["Al", 0.3584, 0.5186, 0.9435], ["N", 0.9031, 0.9521, 0.846], ["Sn", 0.5952, 0.0898, 0.8694], ["Sn", 0.2342, 0.3794, 0.7245], ["Al", 0.3045, 0.2203, 0.7786], ["O", 0.1516, 0.8062, 0.8011], ["Al", 0.6572, 0.6324, 0.6668], ["Sn", 0.8413, 0.5004, 0.6774], ["Al", 0.8707, 0.495, 0.788], ["N", 0.0401, 0.8745, 0.9079], ["O", 0.1055, 0.6499, 0.9118], ["Sn", 0.1748, 0.6488, 0.8241], ["N", 0.2526, 0.8152, 0.8528], ["O", 0.3879, 0.6641, 0.647], ["Al", 0.5154, 0.7638, 0.8317], ["O", 0.5085, 0.4937, 0.6463], ["N", 0.3392, 0.3344, 0.6915], ["Al", 0.0835, 0.9095, 0.7879], ["Al", 0.7416, 0.2326, 0.743], ["Sn", 0.4746, 0.1155, 0.9346], ["Sn", 0.6472, 0.5777, 0.9332], ["O", 0.9634, 0.6214, 0.7603], ["O", 0.2528, 0.3484, 0.9603], ["O", 0.9028, 0.8343, 0.7877], ["Sn", 0.1094, 0.1544, 0.8401], ["O", 0.69, 0.7368, 0.9075], ["N", 0.7575, 0.2023, 0.8384], ["Al", 0.1289, 0.5246, 0.9312], ["O", 0.9779, 0.5075, 0.9578], ["N", 0.1771, 0.5195, 0.7516], ["Sn", 0.8085, 0.3465, 0.9312], ["N", 0.4713, 0.1578, 0.8496], ["O", 0.4198, 0.5149, 0.7452], ["N", 0.6623, 0.1504, 0.9118], ["Sn", 0.1685, 0.1559, 0.6726], ["Al", 0.3623, 0.5118, 0.6689], ["O", 0.6, 0.9143, 0.856], ["O", 0.7976, 0.5501, 0.8146], ["Sn", 0.972, 0.6877, 0.938], ["Al", 0.3526, 0.9688, 0.6696], ["O", 0.1394, 0.4993, 0.8556], ["Al", 0.9498, 0.365, 0.8491], ["O", 0.6464, 0.4989, 0.6961], ["O", 0.5143, 0.9961, 0.9608], ["O", 0.5173, 0.5816, 0.9649], ["O", 0.4103, 0.8522, 0.6896], ["O", 0.632, 0.3037, 0.9579], ["Al", 0.4402, 0.2832, 0.8717], ["O", 0.4788, 0.1221, 0.6921], ["O", 0.1746, 0.2593, 0.7622], ["O", 0.9963, 0.0199, 0.9621], ["O", 0.6768, 0.8323, 0.6464], ["O", 0.3432, 0.1522, 0.7489], ["Sn", 0.1176, 0.6508, 0.7315], ["Sn", 0.0647, 0.3475, 0.7812], ["Al", 0.2444, 0.9995, 0.7306], ["N", 0.8508, 0.1641, 0.6485], ["Sn", 0.8081, 0.7292, 0.8223], ["O", 0.1432, 0.1671, 0.9152], ["O", 0.3339, 0.1574, 0.6476], ["O", 0.1848, 0.8539, 0.6496], ["O", 0.8087, 0.6663, 0.9631], ["N", 0.7861, 0.5197, 0.915], ["O", 0.3039, 0.4691, 0.7987], ["N", 0.2979, 0.3225, 0.8577], ["O", 0.4618, 0.7833, 0.7538], ["Al", 0.3625, 0.6086, 0.7704], ["O", 0.5896, 0.4427, 0.862], ["O", 0.8197, 0.1922, 0.961], ["Sn", 0.7924, 0.044, 0.8285], ["O", 0.4444, 0.4457, 0.9205], ["N", 0.0025, 0.4613, 0.8083], ["N", 0.4709, 0.03, 0.7971], ["O", 0.8651, 0.4318, 0.8696], ["N", 0.5335, 0.6563, 0.6908], ["Al", 0.029, 0.8309, 0.6704], ["Sn", 0.68, 0.1574, 0.6735], ["Sn", 0.8678, 0.0628, 0.7219], ["O", 0.4107, 0.2156, 0.907], ["Sn", 0.497, 0.3078, 0.6754], ["N", 0.8117, 0.3157, 0.7045], ["O", 0.7018, 0.6452, 0.7481], ["O", 0.6707, 0.8545, 0.9602], ["Sn", 0.0183, 0.3446, 0.6722], ["N", 0.9932, 0.4927, 0.6522], ["O", 0.8828, 0.1957, 0.7545], ["Al", 0.3106, 0.2699, 0.9312], ["O", 0.1928, 0.9894, 0.6933], ["N", 0.7328, 0.3293, 0.774], ["O", 0.2165, 0.4981, 0.6922], ["Sn", 0.705, 0.0155, 0.9386], ["O", 0.1834, 0.3397, 0.6468], ["N", 0.9889, 0.6895, 0.7031], ["Al", 0.1123, 0.9955, 0.9418], ["N", 0.9947, 0.9847, 0.6532], ["Al", 0.5707, 0.5819, 0.7227], ["Sn", 0.6002, 0.2339, 0.8072], ["Sn", 0.1986, 0.8354, 0.8926], ["O", 0.4617, 0.3274, 0.8001], ["O", 0.5032, 0.0018, 0.646], ["O", 0.2604, 0.5093, 0.9104], ["Sn", 0.4481, 0.4677, 0.827], ["O", 0.2676, 0.6001, 0.9598], ["O", 0.3736, 0.7252, 0.8058], ["O", 0.2821, 0.8589, 0.735], ["O", 0.6054, 0.6679, 0.8185], ["O", 0.8525, 0.0348, 0.9084], ["Al", 0.8241, 0.9898, 0.6608], ["N", 0.8391, 0.6759, 0.6541], ["O", 0.8835, 0.8952, 0.7145], ["Sn", 0.8665, 0.8665, 0.8883], ["O", 0.993, 0.1861, 0.8102], ["N", 0.1384, 0.8507, 0.958], ["O", 0.846, 0.6961, 0.8635], ["Al", 0.2724, 0.4825, 0.8729], ["O", 0.5995, 0.0443, 0.7447], ["O", 0.0089, 0.2369, 0.8674], ["N", 0.666, 0.3269, 0.6521], ["O", 0.394, 0.9604, 0.9042], ["O", 0.4218, 0.6099, 0.8547], ["O", 0.3124, 0.1378, 0.9566], ["Al", 0.771, 0.5153, 0.8728], ["Sn", 0.8972, 0.7505, 0.739], ["Al", 0.5242, 0.7997, 0.672], ["O", 0.993, 0.3479, 0.9197], ["Sn", 0.315, 0.9813, 0.8247], ["Al", 0.4578, 0.8951, 0.7259], ["N", 0.1966, 0.0765, 0.8086]]}, "definitions": "The barrier for holes is the channel's valence edge less the insulator's, and that for electrons is the insulator's conduction edge less the channel's. By our own rule, the glass's valence edge passes over one filled level for every 20 anions, which in oxides usually puts it 0.2 to 0.7 eV under the highest, and with nitrogen can put it further. Its conduction edge passes over up to as many empty levels that are spread over fewer than ten atoms.", "notes_on_the_results": {"known_limit": "Against 12 measured cases on GaN and SiC, ten of this method's conduction edges were within about 0.8 eV, as often high as low. MgO's was about 3 eV too low, and that of an oxide of Al and Ti 1.5 eV too high. So a change in the barrier for electrons between insulators was no better than predicting none. "}, "run_times": ["r²SCAN and HSE06 on the channel's crystal (4 atoms): 11 s on 16 vCPUs (Intel Xeon).", "melt, quench and vibrations of the glass with PET-MAD, 6 runs (121 atoms): 2,800 to 3,407 s each on 4 vCPUs (AMD EPYC).", "r²SCAN relaxation of the glass in the DFT code, 6 runs (121 atoms): 227 to 427 s each on 16 vCPUs (AMD EPYC).", "levels of the glass in the DFT code, once with HSE06 and twice with dielectric-dependent PBE0, 6 runs (121 atoms): 263 to 874 s each on 16 vCPUs (AMD EPYC, Intel Xeon).", "melt and quench of the insulator on the channel with PET-MAD, 10 runs (302 atoms): 871 to 1,861 s each on 16 vCPUs (AMD EPYC, Intel Xeon).", "r²SCAN relaxation of the stack in the DFT code, 10 runs (392 atoms): 388 to 1,066 s each on 16 vCPUs (AMD EPYC, Intel Xeon)."]}